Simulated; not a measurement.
{"formula": "ScHfNiRu", "space_group": "F-43m", "property": "relaxed structure and formation energy", "method": {"name": "r²SCAN", "program": "dft", "known_error": "On magnetic metals in our tests, it missed measured formation enthalpies by 0.08 eV per atom and volumes by 2% on average. Its competing phases and elements may have used any of our builds. Put on one zero, their energies agreed within 0.13 meV per atom in nine of ten, but about one magnetic run in fifty ended in another state."}, "notes": ["A learned potential took the relaxation's first steps, and DFT finished it. No distortion of lower symmetry was looked for, except any that an order of spins or orbitals brings, so the crystal may be unstable against one.", "The values with spin–orbit coupling rest on a further run, with no atom moved and the spins started along c. All the others leave it out.", "The hull is built from a list of measured and predicted phases of these elements, in the same method. Most of those were relaxed by a learned potential and then loosely by DFT, which in a few left the potential's cell as it was.", "In our tests the cohesive energies of 22 transition metals missed by 0.4 eV per atom on average, and a compound carries its elements' errors in proportion.", "The states at the Fermi level are averaged over about 0.1 eV.", "Our list of phases has no other structure of this formula, so none was compared."], "caution": "Some of these results are doubtful; see the notes after them.", "structure": {"cell": {"a": 6.375}, "sites": [["Sc", "4a", 0, 0, 0], ["Hf", "4b", 0.5, 0.5, 0.5], ["Ni", "4c", 0.25, 0.25, 0.25], ["Ru", "4d", 0.75, 0.75, 0.75]], "relaxed_in": "r²SCAN", "before_relaxation": {"source": "a calculated one from the Alexandria database", "space_group": "F-43m", "cell": {"a": 6.414}, "sites": [["Sc", "4a", 0, 0, 0], ["Hf", "4b", 0.5, 0.5, 0.5], ["Ni", "4c", 0.25, 0.25, 0.25], ["Ru", "4d", 0.75, 0.75, 0.75]]}}, "values": {"formation_energy_eV_per_atom": -0.593, "energy_above_hull_meV_per_atom": 72, "cohesive_energy_eV_per_atom": 5.93, "band_gap_eV": 0.0, "states_at_fermi_level_per_eV_per_atom": 0.67, "unenhanced_sommerfeld_coefficient_mJ_per_K2_per_mol_of_atoms": 1.58, "density_g_per_cm3": 9.83, "volume_Å3_per_atom": 16.19, "magnetic_order": "ferromagnetic", "kind_of_order_is_decided_in_this_method": false, "net_moment_μB_per_formula_unit": 0.19, "formation_energy_with_spin_orbit_eV_per_atom": -0.597, "band_gap_with_spin_orbit_eV": 0.0, "dimensions_of_bonding": 3, "is_polar": false, "nearest_neighbours_Å": {"Hf–Ni": 2.76, "Sc–Ni": 2.76, "Sc–Ru": 2.76}, "neighbours": {"Sc": "4 Ni at 2.76 Å, 4 Ru at 2.76 Å and 6 Hf at 3.19 Å", "Hf": "4 Ni at 2.76 Å, 4 Ru at 2.76 Å and 6 Sc at 3.19 Å", "Ni": "4 Hf at 2.76 Å, 4 Sc at 2.76 Å and 6 Ru at 3.19 Å", "Ru": "4 Sc at 2.76 Å, 4 Hf at 2.76 Å and 6 Ni at 3.19 Å"}, "lowest_mixture_of_other_formulas": [{"formula": "ScNi", "space_group": "Pm-3m", "share_of_atoms": 0.5, "formation_energy_eV_per_atom": -0.466, "structure_is_from": "the Materials Project"}, {"formula": "HfRu", "space_group": "Pm-3m", "share_of_atoms": 0.5, "formation_energy_eV_per_atom": -0.864, "structure_is_from": "the Materials Project"}], "energy_above_that_mixture_meV_per_atom": 72}, "notes_on_the_results": {"notes": ["Another state ties with parallel spins, which are shown by convention.", "The formation energy is relative to hcp Sc (ferromagnetic in r²SCAN, unlike the real metal; the moments lower that metal by about 40 meV per Sc atom), hcp Hf, ferromagnetic fcc Ni and hcp Ru.", "The magnetic order is undecided, since the lowest states are too close to rank with confidence. DFT often gives a metal weak moments that the real one lacks, so this one's may not be real.", "Its states at the Fermi level have no value with spin–orbit coupling, since the ground state and the further runs with it and without it don't all have the same net moment, which may or may not be the coupling's doing."]}, "run_times": {"relaxation_and_ground_state": ["The learned potential PET-OMat, first guess at the structure, which DFT may not use (4 atoms): 6 s on 4 vCPUs (AMD EPYC).", "r²SCAN single point, 7 runs: from 5 s (4 atoms, 8×8×8 k-mesh, light settings) to 29 s (8 atoms, 256 k-points, spin-polarised, light settings) on 4 vCPUs, summing to 98 s.", "r²SCAN single point (8 atoms, 1,728 k-points, spin-polarised): 24 s on 16 vCPUs (AMD EPYC).", "r²SCAN relaxation, 3 runs (4 atoms): from 10 s (8×8×8 k-mesh, 3 steps) to 20 s (3,456 k-points, 4 steps) on 4 vCPUs, summing to 49 s.", "r²SCAN relaxation, 3 runs (4 atoms, spin-polarised, 4 steps): from 13 s (3,456 k-points) to 19 s (15×15×15 k-mesh) on 16 vCPUs (AMD EPYC), summing to 49 s.", "r²SCAN single point with band energies (4 atoms, 3,456 k-points, bands at 132 k-points, spin-polarised): 35 s on 4 vCPUs (AMD EPYC).", "r²SCAN single point with density of states, 2 runs (4 atoms, 13×13×13 k-mesh, spin-polarised): 39 s each on 4 vCPUs (AMD EPYC).", "r²SCAN+SOC single point with density of states (4 atoms, 13×13×13 k-mesh): 55 s on 16 vCPUs (AMD EPYC).", "Together these used 52 vCPU-minutes."]}}